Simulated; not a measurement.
{"formula": "C10H18O2", "space_group": "C2", "property": "refractive index and optical absorption", "method": {"name": "r²SCAN+rVV10 by independent particles, moved to HSE06's gap, without excitons, local fields, phonons or spin–orbit coupling", "program": "dft", "known_error": "In our tests on three crystals of molecules or rare-gas atoms the refractive index was 6 to 9% too high, partly because their relaxed cells are denser than the measured ones."}, "notes": ["The onsets rest on HSE06's gap, which is too narrow in such crystals, and leave out excitons, which lower a real edge and so take back much of that error, or reverse it. In our two tests, that gap lay 0.3 and 0.4 eV above the measured edge of absorption.", "Coordinates of k are in the reciprocal axes of the conventional cell.", "The remaining notes are on the crystal's structure and ground state.", "In a crystal of molecules, the gap in r²SCAN+rVV10 was typically 35 to 45% narrower than by G₀W₀ in our tests."], "structure": {"cell": {"a": 18.263, "b": 5.748, "c": 8.977, "beta": 95.57}, "sites": [["C", "4c", 0.0457, 0, 0.2147], ["C", "4c", 0.0986, 0.5215, 0.612], ["C", "4c", 0.1012, 0.6212, 0.4583], ["C", "4c", 0.1123, 0.8848, 0.4647], ["C", "4c", 0.1145, 0.5312, 0.8904], ["C", "4c", 0.1189, 0.9996, 0.3122], ["C", "4c", 0.1228, 0.6307, 0.7389], ["C", "4c", 0.158, 0.8691, 0.7361], ["C", "4c", 0.1768, 0.9367, 0.5809], ["C", "4c", 0.1793, 0.8937, 0.2277], ["H", "4c", 0.004, 0.095, 0.2698], ["H", "4c", 0.0252, 0.8232, 0.193], ["H", "4c", 0.0515, 0.0833, 0.1073], ["H", "4c", 0.0504, 0.5759, 0.3891], ["H", "4c", 0.0629, 0.9594, 0.5075], ["H", "4c", 0.0736, 0.3503, 0.6195], ["H", "4c", 0.0835, 0.3686, 0.8826], ["H", "4c", 0.0857, 0.6545, 0.9574], ["H", "4c", 0.119, 0.9964, 0.775], ["H", "4c", 0.1347, 0.1815, 0.3344], ["H", "4c", 0.1462, 0.5403, 0.404], ["H", "4c", 0.1677, 0.4973, 0.9531], ["H", "4c", 0.1655, 0.7164, 0.1914], ["H", "4c", 0.1915, 0.1211, 0.5808], ["H", "4c", 0.2101, 0.9284, 0.9372], ["H", "4c", 0.2255, 0.8371, 0.5566], ["H", "4c", 0.2202, 0.1613, 0.1264], ["H", "4c", 0.2316, 0.886, 0.2986], ["O", "4c", 0.1887, 0.0256, 0.0963], ["O", "4c", 0.2238, 0.883, 0.8367]], "relaxed_in": "r²SCAN+rVV10", "starting_structure": "a measured one from the Crystallography Open Database"}, "values": {"refractive_index_at_long_wavelengths": 1.61, "electronic_permittivity": 2.59, "refractive_index_at_589_nm": 1.63, "refractive_index_at_589_nm_by_polarisation": {"at 12° from a": 1.59, "along b": 1.61, "at 17° from c": 1.68}, "birefringence_at_long_wavelengths": 0.084, "birefringence_at_589_nm": 0.094, "abbe_number": 52, "onset_of_direct_absorption_at_1_per_μm_eV": 6.02, "onset_above_band_gap_eV": 0.06, "onset_of_direct_absorption_at_10_per_μm_eV": 6.02, "direct_absorption_at_589_nm_per_μm": 0, "efficiency_of_an_ideal_solar_cell_0.5_μm_thick_by_direct_absorption_percent": 0.0}, "ground_state": {"method": "r²SCAN+rVV10", "program": "dft", "energy_above_hull_meV_per_atom": 111, "magnetic_order": "none"}, "notes_on_the_results": {"notes": ["Every transition is moved up by 1.00 eV, which makes the least direct gap 6.02 eV, as in HSE06. The band gap in HSE06 is 5.95 eV, and without phonons nothing is absorbed between the two.", "The transition across r²SCAN+rVV10's least direct gap, at the zone-boundary point k = (0.5, 0.5, −0.5), is allowed: its Kane energy 2|p|²/m is 1.52 eV, as a mean over polarisations.", "Some polarisation reaches 1 per μm at 6.02 eV, and at 6.29 eV all of them do, a spread of 0.28 eV. The first polarisation lies at 23° from c and the last at 19° from a, 88° apart.", "Up to 13 eV, the mean ε₂, smoothed by 0.1 eV, has a peak of 2.0 at 6.1 eV.", "The remaining notes are on the crystal's structure and ground state.", "Its volume ends 5% smaller than in the measured structure from which it began. The calculation leaves out thermal and zero-point expansion."]}, "run_times": {"this_property": ["HSE06 single point with band energies (60 atoms, 15 k-points, bands at 8 k-points): 54 s on 16 vCPUs (Intel Xeon).", "r²SCAN+rVV10 single point with independent-particle optics (60 atoms, 48 k-points, 24-point k-mesh for the optics, 197 bands, k·p interpolation between the k-points): 47 s on 16 vCPUs (Intel Xeon).", "r²SCAN+rVV10 single point with independent-particle optics (60 atoms, 48 k-points, 1 k-point for the optics, 90 empty bands): 56 s on 16 vCPUs (Intel Xeon).", "Together these used 42 vCPU-minutes."]}}